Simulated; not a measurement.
{"subject": "3C-SiC with Sn on 3.12% of the C sites (1.5×10²¹ cm⁻³)", "series": ["Dopants on 3.12% of the C sites of 3C-SiC (1.5×10²¹ cm⁻³)", "Sn on C in 3C-SiC"], "host": {"name": "3C-SiC", "space_group": "F-43m", "conventional_vectors_ang": {"a": [4.357, 0.0, 0.0], "b": [0.0, 0.0, 4.357], "c": [0.0, -4.357, 0.0]}, "about": "Its lattice was relaxed beforehand in our DFT code, with r²SCAN.", "conduction_edge_at": "X", "valence_edge_at": "Γ"}, "cell": {"about": "One neutral dopant in a periodic cell with the undoped lattice, so the dopants form an ordered array, all of them substitutional, with no pairs, clusters or compensating defects. It doesn't show whether so much can be dissolved, or how much of it would be active in a real sample. In particular, one neutral dopant can't form a negative DX centre by taking another's electron.", "formula": "Si32C31Sn", "nearest_dopants_apart_ang": 8.7, "vectors_ang": [[8.713, 0.0, 0.0], [0.0, 8.713, 0.0], [0.0, 0.0, 8.713]]}, "structure": {"method": "r²SCAN in VASP 6.6.1 (our patched build), on a k-mesh of 3×3×3, through Γ, with our own optimiser. PBEsol first relaxed 6 starts with no symmetry in a cell of 64 atoms: the dopant on its site, with its neighbours moved out or in, with a bond broken in either of two ways, and shaken. r²SCAN then relaxed the lowest few there, each with the symmetry that it nearly had, and the best once more with no symmetry and a bond stretched. A form with less symmetry is taken only if it's lower by about 0.03 eV. In r²SCAN, a dopant whose valence differs from the replaced atom's began with a moment, and unless one is given lost it, or was lower without it. A hybrid's own relaxation, which wasn't run, might trap a carrier that this leaves free.", "site": "C site, beside 4 Si", "point_group": "-43m", "keeps_the_site's_symmetry": true, "dopant's_move_ang": 0.0, "bonds_ang": ["Si 2.271", "Si 2.271", "Si 2.271", "Si 2.271"], "the_replaced_atom's_bonds_ang": ["Si 1.887", "Si 1.887", "Si 1.887", "Si 1.887"], "atoms_near_the_dopant_ang": ["Sn 0.000 0.000 0.000", "Si -1.311 1.311 1.311", "Si -1.311 -1.311 -1.311", "Si 1.311 1.311 -1.311", "Si 1.311 -1.311 1.311", "C 0.002 2.251 2.251", "C -0.002 2.251 -2.251", "C -0.002 -2.251 2.251", "C 0.002 -2.251 -2.251", "C 2.251 0.002 2.251", "C 2.251 -0.002 -2.251", "C 2.251 2.251 0.002", "C 2.251 -2.251 -0.002", "C -2.251 -0.002 2.251", "C -2.251 0.002 -2.251", "C -2.251 2.251 -0.002", "C -2.251 -2.251 0.002", "Si -1.094 1.094 -3.278", "Si -1.094 3.278 -1.094", "Si -1.094 -3.278 1.094", "Si -1.094 -1.094 3.278", "Si 1.094 1.094 3.278", "Si 1.094 3.278 1.094", "Si 1.094 -3.278 -1.094", "Si 1.094 -1.094 -3.278", "Si 3.278 1.094 1.094", "Si 3.278 -1.094 -1.094", "Si -3.278 1.094 -1.094", "Si -3.278 -1.094 1.094"]}, "lattice_strain": {"method": "r²SCAN in VASP 6.6.1 (our patched build): the doped cell's stress, less the undoped cell's and corrected for the plane waves' cutoff and the forces left on its atoms, over the host's stiffness. This is the strain that would free the cell, to first order, averaged over the dopant's orientations. It includes the free carriers' own effect. The bands below are at the undoped lattice, and the gap's further change is the undoped host's under this strain, in r²SCAN.", "known_error": "Against measured lattices, for 17 dopants in Si, Ge, diamond, GaAs, GaSb and two oxides, the median error in the strain over the dopants' density was 0.25 Å³, or 9%, with every sign right, which passed our check. In those oxides, Nb's in SrTiO₃ was 1% too large, and Sn's in In₂O₃ 37% too small. It has no layered host.", "mean_linear_strain_percent": 1.209, "linear_strain_over_the_dopants'_density_ang3": 8.0, "gap's_further_change_eV": 0.024}, "bands": {"method": "Each method is a self-consistent run in VASP 6.6.1 (our patched build) on the structure above, with a Gaussian smearing of 0.08 eV and no spin–orbit coupling. Our own script unfolds its orbitals by projecting them on the host's Bloch states. A doped cell's band edge is where most of the weight of the host's edge state has gone, so the dopant's own states may lie in the gap beyond it. Where the dopant splits degenerate states, an edge or valley is the mean of those that fold onto one k-point of the cell. Changes are from the same cell with no dopant, and an edge's own shift is against the mean potential at the cores of the host's atoms beyond the dopant's neighbours. A share on an atom is that of the weight within all the atoms' spheres. Carriers count as free where over half of their orbital (or 35%, if that gives a whole number of them) lies on the host's few states nearest the edge, or nearly all on its nearest dozen, and the edge itself holds some. Two filled orbitals that share one such state evenly count as one. The plane waves reach 430 eV, with the PAW files C_GW, Si_GW and Sn_d. The array folds host states near the conduction edge onto each other, and the dopant's self-consistent potential mixes them. The scattering potential is the root-mean-square matrix element between those that first become nearly level, about 0.00 eV from the edge and 1.44 Å⁻¹ apart, times the cell's volume. Where a second band is nearly level at the same wavevector, the mean includes the element with it too, which may be zero by symmetry. In the Born approximation the rate of scattering between them goes as its square. It isn't a mobility, and says nothing of scattering between other states. It's left out where the dopant mixes them strongly with further levels. Levels are from the doped cell's valence edge, and their ranges are over the k-points that were run. The dopant's own are the states with over a quarter of their weight on it, within the energies that were looked at. For these levels, an edge that isn't well defined is taken as the undoped cell's, aligned by the potential at the cores, or, in a cell with no free carriers or partly filled band, as its lowest empty level, if that is higher.", "known_error": "For 11 isovalent dopants in tetrahedral hosts and In₂O₃, HSE06's change of gap, with the lattice free, always had the measured sign, and a median error of 0.02 eV, or 18% (15 to 34% in the meta-GGAs). It missed our check on the differences between one host's dopants. In our tests on F in ZnO and Al in Si, a cutoff of 620 eV with finer grids moved the meta-GGAs' change of gap, Fermi level and mass by at most 1%. For Al in 54 atoms of Si, a finer k-mesh moved HSE06's by 3%, 1% and under 1%. The array's shape matters. For 147 dopants in two shapes of cell, scaled to one concentration, r²SCAN's change of gap differed by a median of 0.012 eV (28% of it), and for one in ten by over 0.04 eV, or more than its own size.", "HSE06, a screened hybrid": {"k_mesh": "2×2×2, shifted off Γ", "spin": "It was run without spin.", "outcome": "It gives no free carriers.", "undoped_gap_eV": 2.223, "conduction_edge": {"shift_eV": -0.028, "weight_kept_percent": 96, "on_the_dopant_percent": 3.8, "split_between": [{"shift_eV": -0.307, "weight_percent": 31}, {"shift_eV": 0.104, "weight_percent": 65}]}, "valence_edge": {"note": "It isn't well defined, since the dopant spreads its weight over levels that lie well apart.", "split_between": [{"shift_eV": -0.337, "weight_percent": 71}, {"shift_eV": 1.083, "weight_percent": 25}]}, "gap_between_the_cell's_filled_and_empty_bands_at_the_k_points_run_eV": 0.833, "conduction_band_at_the_level_that_one_electron_for_each_dopant_would_reach": {"slope_over_the_undoped_band's": 1.01, "at_each_pair_of_k_points": [1.0, 1.01], "with_only_the_seven_nearest_put_down_to_the_array": 1.0, "with_the_array's_own_slowing": 0.95, "weight_kept_percent": 84, "on_the_dopant_percent": 4.5, "mostly_in_its_shell": "s", "on_the_replaced_atom_when_undoped_percent": 0.9}, "scattering_potential_for_electrons_eV_ang3": 90.0, "impurity_bands_in_the_gap": [{"range_at_its_few_k_points_eV": [0.37, 1.08], "on_the_dopant_percent": 37, "on_its_neighbours_percent": 22, "can_hold_electrons": 2}, {"range_at_its_few_k_points_eV": [0.76, 1.08], "on_the_dopant_percent": 32, "on_its_neighbours_percent": 20, "can_hold_electrons": 4}], "energies_looked_at_eV": [-1.4, 5.7], "notes": ["Its k-mesh is too coarse to give a wide band's mean level or filling, and may part one such band into several entries."]}, "r²SCAN, a meta-GGA": {"k_mesh": "6×6×6, shifted off Γ", "spin": "It was run without spin.", "outcome": "It gives no free carriers.", "undoped_gap_eV": 1.72, "conduction_edge": {"shift_eV": -0.022, "weight_kept_percent": 95, "on_the_dopant_percent": 3.6, "split_between": [{"shift_eV": -0.306, "weight_percent": 31}, {"shift_eV": 0.113, "weight_percent": 65}]}, "valence_edge": {"note": "It isn't well defined, since the dopant spreads its weight over levels that lie well apart.", "split_between": [{"shift_eV": -0.33, "weight_percent": 70}, {"shift_eV": 1.028, "weight_percent": 26}]}, "gap_between_the_cell's_filled_and_empty_bands_at_the_k_points_run_eV": 0.386, "conduction_band_at_the_level_that_one_electron_for_each_dopant_would_reach": {"slope_over_the_undoped_band's": 1.0, "at_each_pair_of_k_points": [1.0, 1.0], "with_only_the_seven_nearest_put_down_to_the_array": 1.0, "with_the_array's_own_slowing": 0.95, "weight_kept_percent": 83, "on_the_dopant_percent": 4.6, "mostly_in_its_shell": "p", "on_the_replaced_atom_when_undoped_percent": 0.9}, "scattering_potential_for_electrons_eV_ang3": 92.0, "impurity_bands_in_the_gap": [{"mean_eV": 0.5, "range_eV": [0.33, 1.03], "filled_percent": 100, "on_the_dopant_percent": 34, "on_its_neighbours_percent": 22, "can_hold_electrons": 2}, {"mean_eV": 0.83, "range_eV": [0.69, 1.03], "filled_percent": 100, "on_the_dopant_percent": 32, "on_its_neighbours_percent": 19, "can_hold_electrons": 4}], "dopant's_own_levels": [{"shell": "p", "lies": "in the gap", "mean_eV": 0.71, "range_eV": [0.33, 1.0], "filled_percent": 100, "on_the_dopant_percent": 33}], "energies_looked_at_eV": [-1.4, 5.2]}, "TASK, a meta-GGA made for band gaps": {"k_mesh": "6×6×6, shifted off Γ", "spin": "It was run without spin.", "outcome": "It gives no free carriers.", "undoped_gap_eV": 1.99, "conduction_edge": {"shift_eV": -0.033, "weight_kept_percent": 95, "on_the_dopant_percent": 3.7, "split_between": [{"shift_eV": -0.37, "weight_percent": 31}, {"shift_eV": 0.127, "weight_percent": 65}]}, "valence_edge": {"note": "It isn't well defined, since the dopant spreads its weight over levels that lie well apart.", "split_between": [{"shift_eV": -0.338, "weight_percent": 70}, {"shift_eV": 1.113, "weight_percent": 25}]}, "gap_between_the_cell's_filled_and_empty_bands_at_the_k_points_run_eV": 0.506, "conduction_band_at_the_level_that_one_electron_for_each_dopant_would_reach": {"slope_over_the_undoped_band's": 1.0, "at_each_pair_of_k_points": [1.0, 1.0], "with_only_the_seven_nearest_put_down_to_the_array": 1.0, "with_the_array's_own_slowing": 0.96, "weight_kept_percent": 81, "on_the_dopant_percent": 4.7, "mostly_in_its_shell": "p", "on_the_replaced_atom_when_undoped_percent": 0.9}, "scattering_potential_for_electrons_eV_ang3": 110.0, "impurity_bands_in_the_gap": [{"mean_eV": 0.57, "range_eV": [0.4, 1.11], "filled_percent": 100, "on_the_dopant_percent": 34, "on_its_neighbours_percent": 21, "can_hold_electrons": 2}, {"mean_eV": 0.91, "range_eV": [0.77, 1.11], "filled_percent": 100, "on_the_dopant_percent": 32, "on_its_neighbours_percent": 19, "can_hold_electrons": 4}], "dopant's_own_levels": [{"shell": "p", "lies": "in the gap", "mean_eV": 0.79, "range_eV": [0.4, 1.08], "filled_percent": 100, "on_the_dopant_percent": 33}], "energies_looked_at_eV": [-1.4, 5.5]}, "LAK, a meta-GGA made for gaps and bonding": {"k_mesh": "6×6×6, shifted off Γ", "spin": "It was run without spin.", "outcome": "It gives no free carriers.", "undoped_gap_eV": 2.134, "conduction_edge": {"shift_eV": -0.057, "weight_kept_percent": 95, "on_the_dopant_percent": 3.8, "split_between": [{"shift_eV": -0.402, "weight_percent": 31}, {"shift_eV": 0.105, "weight_percent": 65}]}, "valence_edge": {"note": "It isn't well defined, since the dopant spreads its weight over levels that lie well apart.", "split_between": [{"shift_eV": -0.325, "weight_percent": 71}, {"shift_eV": 1.099, "weight_percent": 24}]}, "gap_between_the_cell's_filled_and_empty_bands_at_the_k_points_run_eV": 0.633, "conduction_band_at_the_level_that_one_electron_for_each_dopant_would_reach": {"slope_over_the_undoped_band's": 1.01, "at_each_pair_of_k_points": [1.01, 1.01], "with_only_the_seven_nearest_put_down_to_the_array": 1.01, "with_the_array's_own_slowing": 0.97, "weight_kept_percent": 79, "on_the_dopant_percent": 5.2, "mostly_in_its_shell": "p", "on_the_replaced_atom_when_undoped_percent": 0.8}, "scattering_potential_for_electrons_eV_ang3": 110.0, "impurity_bands_in_the_gap": [{"mean_eV": 0.59, "range_eV": [0.43, 1.1], "filled_percent": 100, "on_the_dopant_percent": 35, "on_its_neighbours_percent": 22, "can_hold_electrons": 2}, {"mean_eV": 0.91, "range_eV": [0.78, 1.1], "filled_percent": 100, "on_the_dopant_percent": 33, "on_its_neighbours_percent": 20, "can_hold_electrons": 4}], "dopant's_own_levels": [{"shell": "p", "lies": "in the gap", "mean_eV": 0.79, "range_eV": [0.43, 1.07], "filled_percent": 100, "on_the_dopant_percent": 34}], "energies_looked_at_eV": [-1.4, 5.6]}}, "run_times": ["PBEsol relaxation of a doped cell in VASP, 6 runs (64 atoms): 143 to 324 s each on 8 vCPUs (AMD EPYC, Intel Xeon).", "r²SCAN relaxation of a doped cell in VASP (64 atoms): 523 s on 8 vCPUs (Intel Xeon).", "r²SCAN relaxation of a doped cell in VASP (64 atoms): 1,809 s on 16 vCPUs (AMD EPYC).", "r²SCAN stress of the doped cell in VASP (64 atoms): 676 s on 8 vCPUs (AMD EPYC).", "r²SCAN stress of the undoped cell in VASP (64 atoms): 583 s on 8 vCPUs (AMD EPYC).", "r²SCAN bands of the doped cell in VASP (64 atoms): 584 s on 16 vCPUs (Intel Xeon).", "r²SCAN bands of the undoped cell in VASP (64 atoms): 309 s on 32 vCPUs (AMD EPYC).", "TASK bands of the doped cell in VASP (64 atoms): 426 s on 16 vCPUs (AMD EPYC).", "TASK bands of the undoped cell in VASP (64 atoms): 179 s on 32 vCPUs (AMD EPYC).", "LAK bands of the doped cell in VASP (64 atoms): 565 s on 16 vCPUs (Intel Xeon).", "LAK bands of the undoped cell in VASP (64 atoms): 204 s on 32 vCPUs (AMD EPYC).", "HSE06 bands of the doped cell in VASP (64 atoms): 748 s on 32 vCPUs (Intel Xeon).", "HSE06 bands of the undoped cell in VASP (64 atoms): 603 s on 32 vCPUs (AMD EPYC)."]}